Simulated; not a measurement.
{"formula": "HfNCl", "space_group": "R-3m", "property": "band gap under pressure", "method": {"name": "r²SCAN+rVV10, from cells of slightly less and more volume with the shape and atoms relaxed, at 0 K", "program": "dft", "known_error": "In our tests of r²SCAN on nine mostly stiff crystals without moments, the gap's dE/d ln V was on average 1.0 eV from the measured one and its dE/dP 7 meV per GPa, though a soft crystal's error per GPa can be many times that."}, "notes": ["Its molecules, chains or layers are only weakly bound to one another, so the modulus, and any slope per GPa, is rough.", "The slopes leave out spin–orbit coupling, which can change them.", "The remaining notes are on the crystal's structure and ground state.", "The gap in r²SCAN+rVV10 is typically 20 to 30% too narrow, by our tests."], "caution": "Some of these results are doubtful; see the notes after them.", "structure": {"cell": {"a": 3.565, "c": 27.67}, "sites": [["Hf", "6c", 0, 0, 0.1196], ["N", "6c", 0, 0, 0.1976], ["Cl", "6c", 0, 0, 0.3878]], "relaxed_in": "r²SCAN+rVV10", "starting_structure": "a calculated one from the Materials Project"}, "values": {"gap_slope_with_pressure_meV_per_GPa": -28.2, "gap_slope_with_log_volume_eV": 1.16, "least_direct_gap_slope_with_log_volume_eV": -0.51, "hydrostatic_bulk_modulus_GPa": 41.1}, "ground_state": {"method": "r²SCAN+rVV10", "program": "dft", "energy_above_hull_meV_per_atom": 0, "band_gap_eV": 2.48, "band_gap_with_spin_orbit_eV": 2.46, "magnetic_order": "none"}, "notes_on_the_results": {"notes": ["With 2% less and more volume (steps of 0.02 in ln V), and the shape and atoms relaxed, the pressure changes by +0.97 and −0.67 GPa, which is a bulk modulus of 41.1 GPa. Each 1% of volume changes a by 0.10% and c by 0.81%.", "The r²SCAN+rVV10 gap changes by −23 meV when squeezed and by +23 meV when stretched, so dE/d ln V is 1.16 eV and dE/dP is −28.2 meV per GPa.", "The least direct gap changes by +9 meV when squeezed and by −12 meV when stretched, so its dE/d ln V is −0.51 eV and its dE/dP is 12.5 meV per GPa.", "A slope of under 1 eV in the volume is within the method's error, so even its sign is unsure."]}, "run_times": {"this_property": ["r²SCAN+rVV10 relaxation in a fixed cell, 7 runs (6 atoms, 432 k-points): from 6 s (1 step) to 10 s (5 steps) on 16 vCPUs (AMD EPYC), summing to 55 s.", "r²SCAN+rVV10 single point with band energies, 3 runs (6 atoms, 100 k-points): from 7 s to 9 s (both of those: bands at 37 k-points) on 4 vCPUs (AMD EPYC), summing to 23 s.", "Together these used 16 vCPU-minutes."]}}